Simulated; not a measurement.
{"formula": "Y3Pd2Ag2", "space_group": "Cmmm", "property": "optical response and colour of a metal", "method": {"name": "r²SCAN", "program": "dft", "known_error": "In our tests on 21 metals, its reflectance near 633 nm missed the measured one by 4 percentage points in the median, but by 19 to 28 in copper, TiN and AuAl₂, and in an earlier test by 38 in VN."}, "notes": ["The spectrum is that of independent particles, without local fields or spin–orbit coupling. The free electrons' damping isn't calculated, but taken as 0.1 eV. The transitions between bands are smeared by 0.1 eV, and their lifetimes, which would smooth peaks and dips, are left out.", "A reflectance is a flat surface's at normal incidence, and the colour is that of its mirror reflection in daylight. They and ε are means over polarisations. The film is free-standing and has that mean ε, and the sunlight is AM1.5G. The sphere is far smaller than the wavelength, and a value for a range is a mean over photon energy.", "r²SCAN puts the filled d bands of Ag too high, so any transitions from them begin too low, in a true metal by some tenths of an eV.", "The lowest plasmon is taken as the first energy at which ε₁ rises through zero with an ε₂ under 2, or under 5 if that zero is sharp. The strongest peak of energy loss can lie far higher. Over 8 eV ε₁ often grazes zero, so the plasmon can be many eV wide, and another zero could have counted. Its energy hasn't been tested against measurement."], "values": {"unscreened_plasma_energy_of_free_electrons_eV": 4.25, "least_unscreened_plasma_energy_over_polarisations_eV": 3.76, "polarisation_of_plasmon_and_onset": "along a", "lowest_plasmon_eV": 11.14, "interband_onset_eV": null, "reflectance_percent": {"450 nm": 40, "550 nm": 45, "633 nm": 52, "650 nm": 53}, "permittivity_at_633_nm": {"ε1": -3.8, "ε2": 11}, "interband_ε2": {"0.5 eV": 75, "0.75 eV": 37, "1 eV": 22, "1.25 eV": 16, "1.5 eV": 14, "2 eV": 10, "3 eV": 9.5, "5 eV": 5.9}, "plasmonic_quality_−ε1/ε2_at_633_nm": 0.35, "colour_CIELAB": {"L*": 73, "a*": 5, "b*": 6, "C*": 8}, "sunlight_absorbed_by_an_opaque_piece_percent": 42, "daylight_through_a_10_nm_film_percent": 42, "width_of_hyperbolic_range_eV": 0.0, "absorption_of_a_small_sphere_in_water_um2_per_um3": {"400 to 700 nm": 25, "700 to 1350 nm": 7.7}, "mean_interband_ε2_from_800_to_2500_nm": 28}, "structure": {"cell": {"a": 3.969, "b": 21.418, "c": 3.669}, "sites": [["Y", "2a", 0, 0, 0], ["Y", "4i", 0, 0.1667, 0], ["Pd", "4j", 0, 0.2928, 0.5], ["Ag", "4j", 0, 0.4256, 0.5]], "relaxed_in": "r²SCAN", "starting_structure": "a calculated one from the Alexandria database"}, "ground_state": {"method": "r²SCAN", "program": "dft", "energy_above_hull_meV_per_atom": 88, "magnetic_order": "none"}, "notes_on_the_results": {"notes": ["The free electrons' plasma energy is 4.25 eV (4.7 along a, 3.8 along b and 4.2 along c). The plasmon is given for light polarised along a, where the crystal conducts best. That polarisation's ε₁ first rises through zero at 2.89 eV, but with an ε₂ of 8.6 that is too damped to count as a plasmon. The lowest zero that is sharp, or has little loss, is the plasmon at 11.14 eV.", "For light polarised along a, the ε₂ of the transitions between bands is already over 1 at 0.3 eV, the lowest energy that is looked at, so no onset is given. A clear window, in which it stays under 1 just above the plasmon, is looked for only where the plasmon lies under 5 eV.", "At 633 nm, depending on the polarisation, it reflects 51% along a, 51% along b and 54% along c, a contrast of 3 points.", "The absorption of a small sphere of it in water has no strong, clear peak between 0.5 and 5 eV, but rises to 65 μm² per μm³ by 5 eV. The sphere's plasmon needs ε₁ near −3.5 and a small ε₂.", "From 3.01 eV to 4.18 eV, ε₁ is negative for one polarisation and positive for another, and that is the widest of several such stretches. But to count as hyperbolic it has to be larger in size than ε₂ in both, and no such range is 0.05 eV wide. Within that stretch it comes nearest at 3.48 eV, where ε is 0.40 + 8.3i along a, 1.4 + 8.3i along b and −1.6 + 10i along c."]}, "run_times": {"this_property": ["r²SCAN single point with independent-particle optics (7 atoms, 384 k-points, 96-point k-mesh for the optics, 126 bands, k·p interpolation between the k-points): 2.0 min on 4 vCPUs (Intel Xeon)."]}}